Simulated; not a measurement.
{"formula": "Ti2S3", "space_group": "R-3", "property": "surface energy and work function", "of": {"face": "(0 0 0 1)", "termination": "half a plane of Ti, with 3 S at 1.44 Å beneath it as cut"}, "method": {"name": "r²SCAN on a slab", "program": "dft", "known_error": "In our r²SCAN tests, work functions were 0.2 eV too low on average and up to 0.7 (37 faces of 16 crystals), and five elements' mean surface energies within 21% of measurement; compounds' are untested."}, "notes": ["The surface stress is rough: in our test on one face of a metal, it went from 0.8 to 1.9 N/m with the mesh and the thickness.", "The cut leaves half of one plane on each side, and a face that ends in a whole plane can have very different values.", "The cut breaks 9.8 Ti–S (2.45 Å) and 3.3 Ti–Ti (2.88 Å) bonds per nm², for the two new faces together.", "The slab is bare and stoichiometric. A learned potential (PET-OMat) chose its cut and starting positions, from which r²SCAN relaxed it. A reconstruction may have been missed, and no other thickness was tried.", "The remaining notes are on the crystal's structure and ground state.", "The crystal lies 17 meV per atom above another structure of this formula, one built by analogy with a form of Hf₂Se₃, in space group Cc."], "structure": {"cell": {"a": 5.947, "c": 17.326}, "sites": [["Ti", "3a", 0, 0, 0], ["Ti", "3b", 0, 0, 0.5], ["Ti", "6c", 0, 0, 0.1663], ["S", "18f", -0.0005, 0.331, 0.4163]], "relaxed_in": "r²SCAN", "starting_structure": "a calculated one from the Alexandria database", "slab": {"atoms": 60, "thickness_A": 17.3, "surface_cell": {"a": 5.95, "b": 10.3, "gamma": 90.0}}}, "values": {"surface_energy_J_per_m2": 0.83, "work_function_eV": 3.61, "tensile_surface_stress_averaged_over_directions_N_per_m": -0.7, "outer_atoms_move_out_from_slab_middle_A": {"Ti": -0.45}}, "ground_state": {"method": "r²SCAN", "program": "dft", "energy_above_hull_meV_per_atom": 17, "magnetic_order": "none"}, "notes_on_the_results": {"notes": ["Another cut of this face gives 0.92 J/m², as the mean of its two sides."]}, "run_times": {"this_property": ["The learned potential PET-OMat, first guess at the structure, which DFT may not use (10 atoms): 8 s on 4 vCPUs (Intel Xeon).", "The learned potential PET-OMat, screening and relaxations of candidate slabs, 3 runs (at most 112 atoms): from 39 s (1 face) to 6.4 min (13 faces) on 16 vCPUs (AMD EPYC), summing to 8.4 min.", "r²SCAN relaxation in a fixed cell, 5 runs (cell with vacuum): from 39 s (30 atoms, 49 k-points, 5 steps) to 2.0 min (70 atoms, 21 k-points, 6 steps) on 16 vCPUs (Intel Xeon), summing to 7.4 min.", "r²SCAN single point, 10 runs: from 40 s (30 atoms, 100 k-points, cell with vacuum) to 3.4 min (80 atoms, 27 k-points, cell with vacuum) on 16 vCPUs (Intel Xeon), summing to 17 min.", "Together these used 8.7 vCPU-hours.", "These runs were for 5 cuts of its faces together."]}}